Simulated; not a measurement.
{"formula": "CoInAs", "space_group": "Pmn2_1", "property": "optical response and colour of a metal", "method": {"name": "r²SCAN", "program": "dft", "known_error": "In our tests on 21 metals, its reflectance near 633 nm missed the measured one by 4 percentage points in the median, but by 19 to 28 in copper, TiN and AuAl₂, and in an earlier test by 38 in VN."}, "notes": ["The spectrum is that of independent particles, without local fields or spin–orbit coupling. The free electrons' damping isn't calculated, but taken as 0.1 eV. The transitions between bands are smeared by 0.1 eV, and their lifetimes, which would smooth peaks and dips, are left out.", "A reflectance is a flat surface's at normal incidence, and the colour is that of its mirror reflection in daylight. They and ε are means over polarisations. The film is free-standing and has that mean ε, and the sunlight is AM1.5G. The sphere is far smaller than the wavelength, and a value for a range is a mean over photon energy. The dip is the lowest clear local minimum from 390 to 750 nm, and its place is only rough.", "The lowest plasmon is taken as the first energy at which ε₁ rises through zero with an ε₂ under 2, or under 5 if that zero is sharp. The strongest peak of energy loss can lie far higher. Over 8 eV ε₁ often grazes zero, so the plasmon can be many eV wide, and another zero could have counted. Its energy hasn't been tested against measurement.", "The remaining notes are on the crystal's structure and ground state.", "r²SCAN puts the magnetic metals Cr, Fe and Co too low in energy beside many of their compounds, so one that has been made can seem unstable, most of all where that element is among its competing phases."], "structure": {"cell": {"a": 3.381, "b": 5.503, "c": 6.124}, "sites": [["Co", "2a", 0, 0.1878, 0], ["In", "2a", 0, 0.5357, 0.2812], ["As", "2a", 0, 0.9621, 0.6947]], "relaxed_in": "r²SCAN", "starting_structure": "a calculated one from the Alexandria database"}, "values": {"unscreened_plasma_energy_of_free_electrons_eV": 3.03, "least_unscreened_plasma_energy_over_polarisations_eV": 1.68, "polarisation_of_plasmon_and_onset": "along a", "lowest_plasmon_eV": 14.68, "interband_onset_eV": null, "reflectance_percent": {"450 nm": 54, "550 nm": 53, "633 nm": 53, "650 nm": 53}, "permittivity_at_633_nm": {"ε1": 11, "ε2": 26}, "dip_in_reflectance": {"wavelength_nm": 500, "reflectance_percent": 52}, "interband_ε2": {"0.5 eV": 18, "0.75 eV": 16, "1 eV": 26, "1.25 eV": 23, "1.5 eV": 24, "2 eV": 26, "3 eV": 20, "5 eV": 8.0}, "colour_CIELAB": {"L*": 78, "a*": 1, "b*": 0, "C*": 1}, "sunlight_absorbed_by_an_opaque_piece_percent": 46, "daylight_through_a_10_nm_film_percent": 18, "width_of_hyperbolic_range_eV": 0.22, "absorption_of_a_small_sphere_in_water_um2_per_um3": {"400 to 700 nm": 10, "700 to 1350 nm": 3.6}, "mean_interband_ε2_from_800_to_2500_nm": 22}, "ground_state": {"method": "r²SCAN", "program": "dft", "energy_above_hull_meV_per_atom": 206, "magnetic_order": "none"}, "notes_on_the_results": {"notes": ["The free electrons' plasma energy is 3.03 eV (4.5 along a, 1.7 along b and 2.0 along c). The plasmon is given for light polarised along a, where the crystal conducts best. That polarisation's ε₁ first rises through zero at 0.75 eV, but with an ε₂ of 23 that is too damped to count as a plasmon. The lowest zero that is sharp, or has little loss, is the plasmon at 14.68 eV.", "Up to 8 eV, the mean ε₂ of the transitions between bands has local peaks of 28 at 1.1 eV and 27 at 2.0 eV. For light polarised along a, the ε₂ of the transitions between bands is already over 1 at 0.3 eV, the lowest energy that is looked at, so no onset is given. A clear window, in which it stays under 1 just above the plasmon, is looked for only where the plasmon lies under 5 eV.", "At 633 nm, depending on the polarisation, it reflects 54% along a, 51% along b and 55% along c, a contrast of 4 points.", "The absorption of a small sphere of it in water has no strong, clear peak between 0.5 and 5 eV, but rises to 63 μm² per μm³ by 5 eV. The sphere's plasmon needs ε₁ near −3.5 and a small ε₂.", "From 0.36 eV to 0.58 eV the crystal is hyperbolic: ε₁ is negative for one polarisation and positive for another, and in both larger in size than ε₂. The loss matters least at 0.40 eV, where ε is −85 + 68i along a, 15 + 12i along b and 18 + 20i along c. Its lower end is set by the positive ε₁, and just beyond it ε is 11 + 12i along b. Its upper end is set by the negative ε₁, and just beyond it ε is −30 + 31i along a."]}, "run_times": {"this_property": ["r²SCAN single point with independent-particle optics (6 atoms, 540 k-points, 270-point k-mesh for the optics, 90 bands, k·p interpolation between the k-points): 1.9 min on 4 vCPUs (Intel Xeon)."]}}